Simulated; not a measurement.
{"series": "AlN with n Ca on cation sites and n Si on cation sites, in a cell of 48 formula units, stress-free", "what_changes": "the number n", "about": "These values are gathered from the members' own records, and the series may have further members that aren't given here. A pair of members is compared in the methods that have both. The methods disagree on it if two put it in opposite orders, each by more than any stated margin, and it's otherwise too close to tell if one is within that margin. Signs are counted likewise. A percentage is null where the mean size is within the margin. Agreement between methods doesn't show that they're right.", "quantities": [{"quantity": "the rock salt phase's energy over the wurtzite phase's, in meV per formula unit", "methods_and_checks": ["DFT, from structures that the learned potential PET-MAD proposed. Each semilocal functional has its own relaxations, and any other method is a single point on those of r²SCAN+rVV10. Rock salt's cations are always quasi-random. The nearest checks against measurements follow, for r²SCAN+rVV10. The dopant's share past which rock salt is lower than wurtzite, against where it first appears in films: 33% off on 4 values (mark 25%). This missed our marks. It's 49% against 35 to 40% in AlScN, 37% against 58% in ZnMgO, and 19% against 30% in AlCrN."], "members": [{"member": "n = 0 (Al48N48)", "r²SCAN+rVV10": 300.9, "r²SCAN": 342.2, "PBEsol": 208.7, "LDA": 194.0, "HSE06": 290.4, "RPA@r²SCAN": 313.4}, {"member": "n = 2 (Al44Ca2Si2N48)", "r²SCAN+rVV10": 350.2, "r²SCAN": 392.0, "PBEsol": 250.5, "LDA": 236.4, "HSE06": 342.3}, {"member": "n = 4 (Al40Ca4Si4N48)", "r²SCAN+rVV10": 345.5, "r²SCAN": 388.0, "PBEsol": 242.5, "LDA": 227.7, "HSE06": 341.2}, {"member": "n = 6 (Al36Ca6Si6N48)", "r²SCAN+rVV10": 413.2, "r²SCAN": 455.1, "PBEsol": 303.8, "LDA": 289.9, "HSE06": 412.3}, {"member": "n = 8 (Al32Ca8Si8N48)", "r²SCAN+rVV10": 416.8, "r²SCAN": 446.7, "PBEsol": 328.7, "LDA": 319.2, "HSE06": 418.7}, {"member": "n = 12 (Al24Ca12Si12N48)", "note": "No value, as the rock salt phase distorted past our own limit of 0.40 Å rms."}], "agreement": {"margin": 2.0, "all methods": {"on_each_member's_sign": {"agree": 5, "disagree": 0}, "on_each_pair's_order": {"agree": 8, "disagree": 1, "too_close_to_tell": 1}}, "r²SCAN against r²SCAN+rVV10": {"on_each_member's_sign": {"agree": 5, "disagree": 0}, "on_each_pair's_order": {"agree": 9, "disagree": 1}, "mean_difference": 39.5, "mean_absolute_difference_as_percent_of_the_mean_size": 10.8, "mean_absolute_difference_in_changes_between_members_as_percent_of_their_mean_size": 8.6}, "PBEsol against r²SCAN+rVV10": {"on_each_member's_sign": {"agree": 5, "disagree": 0}, "on_each_pair's_order": {"agree": 10, "disagree": 0}, "mean_difference": -98.5, "mean_absolute_difference_as_percent_of_the_mean_size": 27.0, "mean_absolute_difference_in_changes_between_members_as_percent_of_their_mean_size": 17.8}, "LDA against r²SCAN+rVV10": {"on_each_member's_sign": {"agree": 5, "disagree": 0}, "on_each_pair's_order": {"agree": 10, "disagree": 0}, "mean_difference": -112.0, "mean_absolute_difference_as_percent_of_the_mean_size": 30.6, "mean_absolute_difference_in_changes_between_members_as_percent_of_their_mean_size": 20.8}, "HSE06 against r²SCAN+rVV10": {"on_each_member's_sign": {"agree": 5, "disagree": 0}, "on_each_pair's_order": {"agree": 9, "disagree": 0, "too_close_to_tell": 1}, "mean_difference": -4.34, "mean_absolute_difference_as_percent_of_the_mean_size": 1.4, "mean_absolute_difference_in_changes_between_members_as_percent_of_their_mean_size": 10.6}}}, {"quantity": "the wurtzite phase's gap, in eV", "methods_and_checks": ["DFT, from structures that the learned potential PET-MAD proposed. Each semilocal functional has its own relaxations, and any other method is a single point on those of r²SCAN+rVV10. The gap counts a defect's level. The nearest checks against measurements follow. The HSE06 gap, against AlScN, AlBN, AlYN and ZnMgO films: 12% off on 13 values (mark 10%); the changes are 39% off; 7 of 8 go the right way. This missed our marks."], "members": [{"member": "n = 0 (Al48N48)", "r²SCAN+rVV10": 4.89, "r²SCAN": 4.9, "PBEsol": 4.11, "LDA": 4.42, "HSE06": 5.63, "G₀W₀@r²SCAN": 6.42}, {"member": "n = 2 (Al44Ca2Si2N48)", "r²SCAN+rVV10": 4.18, "r²SCAN": 4.19, "PBEsol": 3.48, "LDA": 3.75, "HSE06": 4.97}, {"member": "n = 4 (Al40Ca4Si4N48)", "r²SCAN+rVV10": 3.6, "r²SCAN": 3.6, "PBEsol": 2.96, "LDA": 3.19, "HSE06": 4.39}, {"member": "n = 6 (Al36Ca6Si6N48)", "r²SCAN+rVV10": 3.0, "r²SCAN": 2.99, "PBEsol": 2.42, "LDA": 2.65, "HSE06": 3.77}, {"member": "n = 8 (Al32Ca8Si8N48)", "r²SCAN+rVV10": 2.92, "r²SCAN": 2.92, "PBEsol": 2.36, "LDA": 2.57, "HSE06": 3.68}, {"member": "n = 12 (Al24Ca12Si12N48)", "r²SCAN+rVV10": 2.59, "r²SCAN": 2.61, "PBEsol": 2.09, "LDA": 2.24, "HSE06": 3.36}], "agreement": {"margin": 0.03, "all methods": {"on_each_member's_sign": {"agree": 6, "disagree": 0}, "on_each_pair's_order": {"agree": 15, "disagree": 0}}, "r²SCAN against r²SCAN+rVV10": {"on_each_member's_sign": {"agree": 6, "disagree": 0}, "on_each_pair's_order": {"agree": 15, "disagree": 0}, "mean_difference": 0.005, "mean_absolute_difference_as_percent_of_the_mean_size": 0.2, "mean_absolute_difference_in_changes_between_members_as_percent_of_their_mean_size": 1.2}, "PBEsol against r²SCAN+rVV10": {"on_each_member's_sign": {"agree": 6, "disagree": 0}, "on_each_pair's_order": {"agree": 15, "disagree": 0}, "mean_difference": -0.627, "mean_absolute_difference_as_percent_of_the_mean_size": 17.8, "mean_absolute_difference_in_changes_between_members_as_percent_of_their_mean_size": 11.8}, "LDA against r²SCAN+rVV10": {"on_each_member's_sign": {"agree": 6, "disagree": 0}, "on_each_pair's_order": {"agree": 15, "disagree": 0}, "mean_difference": -0.393, "mean_absolute_difference_as_percent_of_the_mean_size": 11.1, "mean_absolute_difference_in_changes_between_members_as_percent_of_their_mean_size": 5.7}, "HSE06 against r²SCAN+rVV10": {"on_each_member's_sign": {"agree": 6, "disagree": 0}, "on_each_pair's_order": {"agree": 15, "disagree": 0}, "mean_difference": 0.77, "mean_absolute_difference_as_percent_of_the_mean_size": 21.8, "mean_absolute_difference_in_changes_between_members_as_percent_of_their_mean_size": 2.1}}}, {"quantity": "the barrier to uniform reversal by the layered hexagonal structure, in meV per formula unit", "methods_and_checks": ["DFT, from structures that the learned potential PET-MAD proposed. Each semilocal functional has its own relaxations, and any other method is a single point on those of r²SCAN+rVV10. A barrier is its top over the starting state, so it leaves out the larger climb from any lower structure on the way. Barriers have no measured values. The nearest checks against measurements follow, for r²SCAN+rVV10. The steepest slope of a uniform reversal's energy against its polarisation, in stress-free cells, against alloy films' coercive fields: 4.0 times as large on 9 values (mark 50%). This missed our marks. In clamped AlScN it's 6 times. Films switch by nuclei and moving walls. That slope's relative changes, against those of coercive fields: the changes are 39% off; 12 of 14 go the right way. This met our marks."], "members": [{"member": "n = 0 (Al48N48)", "r²SCAN+rVV10": 226.2, "r²SCAN": 234.8, "PBEsol": 194.5, "LDA": 194.1, "HSE06": 223.6, "RPA@r²SCAN": 243.0}, {"member": "n = 2 (Al44Ca2Si2N48)", "r²SCAN+rVV10": 248.2, "r²SCAN": 257.4, "PBEsol": 210.3, "LDA": 208.9, "HSE06": 245.7}, {"member": "n = 4 (Al40Ca4Si4N48)", "r²SCAN+rVV10": 249.0, "r²SCAN": 258.5, "PBEsol": 206.5, "LDA": 204.1, "HSE06": 246.1}, {"member": "n = 6 (Al36Ca6Si6N48)", "r²SCAN+rVV10": 273.7, "r²SCAN": 284.0, "PBEsol": 226.5, "LDA": 222.9, "HSE06": 271.6}, {"member": "n = 8 (Al32Ca8Si8N48)", "r²SCAN+rVV10": 319.7, "r²SCAN": 330.4, "PBEsol": 264.6, "LDA": 260.4, "HSE06": 318.8}, {"member": "n = 12 (Al24Ca12Si12N48)", "r²SCAN+rVV10": 320.8, "r²SCAN": 327.0, "PBEsol": 272.2, "LDA": 270.5, "HSE06": 318.5}], "agreement": {"margin": 2.0, "all methods": {"on_each_member's_sign": {"agree": 6, "disagree": 0}, "on_each_pair's_order": {"agree": 13, "disagree": 1, "too_close_to_tell": 1}}, "r²SCAN against r²SCAN+rVV10": {"on_each_member's_sign": {"agree": 6, "disagree": 0}, "on_each_pair's_order": {"agree": 13, "disagree": 0, "too_close_to_tell": 2}, "mean_difference": 9.08, "mean_absolute_difference_as_percent_of_the_mean_size": 3.3, "mean_absolute_difference_in_changes_between_members_as_percent_of_their_mean_size": 3.9}, "PBEsol against r²SCAN+rVV10": {"on_each_member's_sign": {"agree": 6, "disagree": 0}, "on_each_pair's_order": {"agree": 13, "disagree": 0, "too_close_to_tell": 2}, "mean_difference": -43.8, "mean_absolute_difference_as_percent_of_the_mean_size": 16.1, "mean_absolute_difference_in_changes_between_members_as_percent_of_their_mean_size": 21.6}, "LDA against r²SCAN+rVV10": {"on_each_member's_sign": {"agree": 6, "disagree": 0}, "on_each_pair's_order": {"agree": 13, "disagree": 0, "too_close_to_tell": 2}, "mean_difference": -46.1, "mean_absolute_difference_as_percent_of_the_mean_size": 16.9, "mean_absolute_difference_in_changes_between_members_as_percent_of_their_mean_size": 24.7}, "HSE06 against r²SCAN+rVV10": {"on_each_member's_sign": {"agree": 6, "disagree": 0}, "on_each_pair's_order": {"agree": 13, "disagree": 0, "too_close_to_tell": 2}, "mean_difference": -2.22, "mean_absolute_difference_as_percent_of_the_mean_size": 0.8, "mean_absolute_difference_in_changes_between_members_as_percent_of_their_mean_size": 1.6}}}, {"quantity": "the barrier on the lowest free path found, in meV per formula unit", "methods_and_checks": ["DFT, from structures that the learned potential PET-MAD proposed. Each semilocal functional has its own relaxations, and any other method is a single point on those of r²SCAN+rVV10. A barrier is its top over the starting state, so it leaves out the larger climb from any lower structure on the way. On a free path the rows of atoms needn't reverse in step, so its barrier depends on the cell's size. The main method is r²SCAN+rVV10. The other methods have only the saddle that is highest in the main one. Barriers have no measured values. The nearest checks against measurements follow, for r²SCAN+rVV10. The steepest slope of a uniform reversal's energy against its polarisation, in stress-free cells, against alloy films' coercive fields: 4.0 times as large on 9 values (mark 50%). This missed our marks. In clamped AlScN it's 6 times. Films switch by nuclei and moving walls. That slope's relative changes, against those of coercive fields: the changes are 39% off; 12 of 14 go the right way. This met our marks."], "members": [{"member": "n = 0 (Al48N48)", "r²SCAN+rVV10": 95.0, "r²SCAN": 91.4, "PBEsol": 92.5, "LDA": 96.0, "HSE06": 92.0}, {"member": "n = 2 (Al44Ca2Si2N48)", "r²SCAN+rVV10": 87.8, "r²SCAN": 84.8, "PBEsol": 85.0, "LDA": 88.1, "HSE06": 85.3}, {"member": "n = 4 (Al40Ca4Si4N48)", "r²SCAN+rVV10": 79.9, "r²SCAN": 76.9, "PBEsol": 76.1, "LDA": 79.0, "HSE06": 76.4}, {"member": "n = 6 (Al36Ca6Si6N48)", "r²SCAN+rVV10": 68.7, "r²SCAN": 64.7, "PBEsol": 67.3, "LDA": 70.9, "HSE06": 64.5}, {"member": "n = 8 (Al32Ca8Si8N48)", "r²SCAN+rVV10": 65.2, "r²SCAN": 62.7, "PBEsol": 63.6, "LDA": 65.8, "HSE06": 63.3}, {"member": "n = 12 (Al24Ca12Si12N48)", "note": "Its own record lists a doubt. In PET-MAD the free path passes through a structure 30 meV per formula unit below both polar states. The barrier that is given counts from the start, and the climb out of that structure is larger.", "r²SCAN+rVV10": 27.0, "r²SCAN": 25.2, "PBEsol": 26.6, "LDA": 28.0, "HSE06": 23.9}], "agreement": {"margin": 2.0, "all methods": {"on_each_member's_sign": {"agree": 6, "disagree": 0}, "on_each_pair's_order": {"agree": 14, "disagree": 0, "too_close_to_tell": 1}}, "r²SCAN against r²SCAN+rVV10": {"on_each_member's_sign": {"agree": 6, "disagree": 0}, "on_each_pair's_order": {"agree": 14, "disagree": 0, "too_close_to_tell": 1}, "mean_difference": -2.98, "mean_absolute_difference_as_percent_of_the_mean_size": 4.2, "mean_absolute_difference_in_changes_between_members_as_percent_of_their_mean_size": 3.4}, "PBEsol against r²SCAN+rVV10": {"on_each_member's_sign": {"agree": 6, "disagree": 0}, "on_each_pair's_order": {"agree": 15, "disagree": 0}, "mean_difference": -2.08, "mean_absolute_difference_as_percent_of_the_mean_size": 3.0, "mean_absolute_difference_in_changes_between_members_as_percent_of_their_mean_size": 5.3}, "LDA against r²SCAN+rVV10": {"on_each_member's_sign": {"agree": 6, "disagree": 0}, "on_each_pair's_order": {"agree": 15, "disagree": 0}, "mean_difference": 0.7, "mean_absolute_difference_as_percent_of_the_mean_size": 1.4, "mean_absolute_difference_in_changes_between_members_as_percent_of_their_mean_size": 4.3}, "HSE06 against r²SCAN+rVV10": {"on_each_member's_sign": {"agree": 6, "disagree": 0}, "on_each_pair's_order": {"agree": 14, "disagree": 0, "too_close_to_tell": 1}, "mean_difference": -3.03, "mean_absolute_difference_as_percent_of_the_mean_size": 4.3, "mean_absolute_difference_in_changes_between_members_as_percent_of_their_mean_size": 3.5}}}, {"quantity": "the polarisation that reverses by the layered hexagonal structure, in μC/cm²", "methods_and_checks": ["DFT, from structures that the learned potential PET-MAD proposed. Each semilocal functional has its own relaxations, and any other method is a single point on those of r²SCAN+rVV10. The nearest checks against measurements follow, for r²SCAN+rVV10. The polarisation, against the remanent one of AlScN, AlBN, AlYN, AlGdN, GaScN and ZnMgO films: 7% off on 15 values (mark 10%); the changes are 37% off; 6 of 6 go the right way. This met our marks."], "members": [{"member": "n = 0 (Al48N48)", "r²SCAN+rVV10": 135.0, "r²SCAN": 134.7, "PBEsol": 133.8, "LDA": 136.0}, {"member": "n = 2 (Al44Ca2Si2N48)", "r²SCAN+rVV10": 133.6, "r²SCAN": 133.4, "PBEsol": 132.5, "LDA": 134.6}, {"member": "n = 4 (Al40Ca4Si4N48)", "r²SCAN+rVV10": 132.8, "r²SCAN": 132.6, "PBEsol": 131.7, "LDA": 133.8}, {"member": "n = 6 (Al36Ca6Si6N48)", "r²SCAN+rVV10": 129.8, "r²SCAN": 129.5, "PBEsol": 128.7, "LDA": 130.7}, {"member": "n = 8 (Al32Ca8Si8N48)", "r²SCAN+rVV10": 127.6, "r²SCAN": 127.2, "PBEsol": 126.7, "LDA": 128.8}, {"member": "n = 12 (Al24Ca12Si12N48)", "r²SCAN+rVV10": 120.2, "r²SCAN": 119.9, "PBEsol": 119.6, "LDA": 121.4}], "agreement": {"margin": 0.3, "all methods": {"on_each_member's_sign": {"agree": 6, "disagree": 0}, "on_each_pair's_order": {"agree": 15, "disagree": 0}}, "r²SCAN against r²SCAN+rVV10": {"on_each_member's_sign": {"agree": 6, "disagree": 0}, "on_each_pair's_order": {"agree": 15, "disagree": 0}, "mean_difference": -0.283, "mean_absolute_difference_as_percent_of_the_mean_size": 0.2, "mean_absolute_difference_in_changes_between_members_as_percent_of_their_mean_size": 1.4}, "PBEsol against r²SCAN+rVV10": {"on_each_member's_sign": {"agree": 6, "disagree": 0}, "on_each_pair's_order": {"agree": 15, "disagree": 0}, "mean_difference": -1.0, "mean_absolute_difference_as_percent_of_the_mean_size": 0.8, "mean_absolute_difference_in_changes_between_members_as_percent_of_their_mean_size": 3.8}, "LDA against r²SCAN+rVV10": {"on_each_member's_sign": {"agree": 6, "disagree": 0}, "on_each_pair's_order": {"agree": 15, "disagree": 0}, "mean_difference": 1.05, "mean_absolute_difference_as_percent_of_the_mean_size": 0.8, "mean_absolute_difference_in_changes_between_members_as_percent_of_their_mean_size": 2.2}}}]}